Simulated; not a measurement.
{"formula": "CoNi6Al", "space_group": "P4/mmm", "property": "plasma frequency and Fermi velocity", "method": {"name": "r²SCAN", "program": "The DFT code and BoltzTraP2 26.3.1", "known_error": "In our tests on 28 metals, its plasma frequencies missed the measured ones by 13% in the median and were mostly too high, most of all in the magnets Fe and FeSn, at 1.7 and 2.6 times the measured."}, "notes": ["BoltzTraP2 interpolated the bands from 224 irreducible k-points. The sums over the Fermi surface are at 300 K, without spin–orbit coupling. The plasma frequency is Drude's, unscreened. All electrons are taken to have one mean free path λ, which isn't calculated. Correlations that make electrons heavier are left out.", "These are the figures of the magnetic order that is given, and can change much with that order.", "The remaining notes are on the crystal's structure and ground state.", "r²SCAN puts the magnetic metals Cr, Fe and Co too low in energy beside many of their compounds, so one that has been made can seem unstable, most of all where that element is among its competing phases.", "r²SCAN can give a metal moments that are too large, or that the real one lacks, and can choose the wrong order."], "structure": {"cell": {"a": 3.499, "c": 7.061}, "sites": [["Co", "1a", 0, 0, 0], ["Ni", "1c", 0.5, 0.5, 0], ["Ni", "1d", 0.5, 0.5, 0.5], ["Ni", "4i", 0, 0.5, 0.2461], ["Al", "1b", 0, 0, 0.5]], "relaxed_in": "r²SCAN", "starting_structure": "a calculated one from the Materials Project"}, "values": {"plasma_frequency_eV": 4.67, "rms_fermi_velocity_1e5_m_per_s": 3.68, "resistivity_times_mean_free_path_1e-16_ohm_m2": 10.9, "lowest_plasma_frequency_eV": 4.07, "highest_plasma_frequency_eV": 4.95, "resistivity_times_mean_free_path_along_best_axis_1e-16_ohm_m2": 9.83, "resistivity_times_mean_free_path_along_worst_axis_1e-16_ohm_m2": 14.1, "spin_polarisation_of_current_percent": 45}, "ground_state": {"method": "r²SCAN", "program": "dft", "energy_above_hull_meV_per_atom": 14, "magnetic_order": "ferromagnetic"}, "notes_on_the_results": {"notes": ["The plasma frequency is 4.95 eV in the ab plane and 4.07 along c, with a root mean square of 4.67.", "The resistivity times λ is 9.83 × 10⁻¹⁶ Ω m² in the ab plane and 14.1 along c, with a harmonic mean of 10.9.", "The mean plasma frequency is 3.98 eV for the majority spin and 2.44 eV for the minority spin, which add in squares. In these sums the two spins have 0.13 and 0.54 states per eV and atom, with root-mean-square velocities of 7.23 and 2.14 × 10⁵ m/s. With one relaxation time, the current's spin polarisation is 45%, in favour of the majority spin."]}, "run_times": {"this_property": ["r²SCAN single point with band energies, 3 runs (8 atoms, 980 k-points, spin-polarised): from 10 s (bands at 105 k-points) to 25 s (bands at 320 k-points) on 16 vCPUs (AMD EPYC), summing to 52 s.", "BoltzTraP2, band interpolation and Boltzmann transport, 2 runs (8 atoms): 35 s (13 bands, 105 irreducible k-points) and 49 s (17 bands, 224 irreducible k-points) on 4 vCPUs (AMD EPYC).", "Together these used 19 vCPU-minutes."]}}